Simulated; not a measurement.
{"formula": "Cs2LiScAs2", "space_group": "Ibam", "property": "refractive index and optical absorption", "method": {"name": "r²SCAN+rVV10 by independent particles, moved to HSE06's gap, without excitons, local fields, phonons or spin–orbit coupling", "program": "dft", "known_error": "In our tests on 54 crystals with direct gaps over 1.2 eV, it missed the refractive index measured below the gap by 3% on average, while Abbe numbers were about a quarter too high, and absorption near the edge was often only half the measured."}, "notes": ["The onsets share the error of HSE06's gap. In our tests on 150 semiconductors to which it gave 1 to 4 eV, HSE06 missed the measured gap by 0.3 eV on average, and was up to about 1 eV too narrow in ionic ones.", "Coordinates of k are in the reciprocal axes of the conventional cell.", "The remaining notes are on the crystal's structure and ground state.", "The gap in r²SCAN+rVV10 is typically 20 to 30% too narrow, by our tests."], "caution": "Some of these results are doubtful; see the notes after them.", "values": {"refractive_index_at_long_wavelengths": 2.51, "electronic_permittivity": 6.32, "refractive_index_at_589_nm": 2.95, "refractive_index_at_589_nm_by_polarisation": {"along a": 2.82, "along b": 2.74, "along c": 3.26}, "birefringence_at_long_wavelengths": 0.184, "birefringence_at_589_nm": 0.521, "abbe_number": null, "onset_of_direct_absorption_at_1_per_μm_eV": 2.24, "onset_above_band_gap_eV": 0.52, "onset_of_direct_absorption_at_10_per_μm_eV": 2.74, "direct_absorption_at_589_nm_per_μm": 0.39, "efficiency_of_an_ideal_solar_cell_0.5_μm_thick_by_direct_absorption_percent": 15.0}, "structure": {"cell": {"a": 6.714, "b": 16.308, "c": 6.746}, "sites": [["Cs", "8j", 0.2146, 0.1807, 0], ["Li", "4a", 0, 0, 0.25], ["Sc", "4b", 0.5, 0, 0.25], ["As", "8j", 0.2324, 0.4178, 0]], "relaxed_in": "r²SCAN+rVV10", "starting_structure": "a guess, made by putting other elements into another crystal's structure, and relaxing or resizing it with learned potentials"}, "ground_state": {"method": "r²SCAN+rVV10", "program": "dft", "energy_above_hull_meV_per_atom": 0, "magnetic_order": "none"}, "notes_on_the_results": {"notes": ["Every transition is moved up by 0.39 eV, which makes the least direct gap 1.96 eV, as in HSE06. The band gap in HSE06 is 1.73 eV, and without phonons nothing is absorbed between the two.", "The transition across r²SCAN+rVV10's least direct gap, at a point near k = (0.5, 0, 0), is weak: its Kane energy 2|p|²/m is 0.11 eV, as a mean over polarisations (0.00 along a, 0.32 along b and 0.00 along c). The first transition at that point whose mean Kane energy is 1 eV or more lies 0.33 eV higher.", "Some polarisation reaches 1 per μm at 2.00 eV, and at 2.45 eV all of them do, a spread of 0.45 eV. By axis, it is first reached at 2.45 eV along a, 2.00 eV along b and 2.23 eV along c. In between, the strongest absorption falls back to 0.98 per μm, at 2.23 eV.", "Up to 9 eV, the mean ε₂, smoothed by 0.1 eV, has peaks of 8.0 at 3.2 eV and 9.4 at 4.5 eV.", "Light of 589 nm lies above the direct gap, so the index there is the real part of a complex one, which we haven't tested and which can change fast with the wavelength. The mean index rises by 0.2672 from 656 to 486 nm, for an Abbe number of 7.3, which doesn't count, since the crystal absorbs at or near those wavelengths.", "Sunlight (AM1.5G) offers 21.8 mA/cm² above the band gap of 1.73 eV, of which a film 500 nm thick on a mirror, with no reflection at its front, absorbs 11.6 by direct transitions. With only the radiative loss of a perfect absorber with that gap, a film's efficiency would be 15.0%."]}, "run_times": {"this_property": ["HSE06 single point with band energies (12 atoms, 48 k-points, bands at 2 k-points): 20 s on 16 vCPUs (AMD EPYC).", "r²SCAN+rVV10 single point with independent-particle optics (12 atoms, 72 k-points, 36-point k-mesh for the optics, 137 bands, k·p interpolation between the k-points): 56 s on 4 vCPUs (AMD EPYC).", "r²SCAN+rVV10 single point with independent-particle optics (12 atoms, 72 k-points, 1 k-point for the optics, 34 empty bands): 35 s on 4 vCPUs (AMD EPYC).", "Together these used 11 vCPU-minutes."]}}